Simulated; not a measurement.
{"formula": "LaRh2IrGa4", "space_group": "R-3m", "property": "plasma frequency and Fermi velocity", "method": {"name": "r²SCAN", "program": "The DFT code and BoltzTraP2 26.3.1", "known_error": "In our tests on 28 metals, its plasma frequencies missed the measured ones by 13% in the median and were mostly too high, most of all in the magnets Fe and FeSn, at 1.7 and 2.6 times the measured."}, "notes": ["BoltzTraP2 interpolated the bands from 438 irreducible k-points. The sums over the Fermi surface are at 300 K, without spin–orbit coupling. The plasma frequency is Drude's, unscreened. All electrons are taken to have one mean free path λ, which isn't calculated. Correlations that make electrons heavier are left out."], "values": {"plasma_frequency_eV": 4.18, "rms_fermi_velocity_1e5_m_per_s": 6.43, "resistivity_times_mean_free_path_1e-16_ohm_m2": 19.4, "lowest_plasma_frequency_eV": 2.09, "highest_plasma_frequency_eV": 4.9, "resistivity_times_mean_free_path_along_best_axis_1e-16_ohm_m2": 14.2, "resistivity_times_mean_free_path_along_worst_axis_1e-16_ohm_m2": 70.3}, "structure": {"cell": {"a": 4.222, "c": 27.056}, "sites": [["La", "3a", 0, 0, 0], ["Rh", "6c", 0, 0, 0.2308], ["Ir", "3b", 0, 0, 0.5], ["Ga", "6c", 0, 0, 0.1325], ["Ga", "6c", 0, 0, 0.4053]], "relaxed_in": "r²SCAN", "starting_structure": "a calculated one from the Alexandria database"}, "ground_state": {"method": "r²SCAN", "program": "dft", "energy_above_hull_meV_per_atom": 96, "magnetic_order": "none"}, "notes_on_the_results": {"notes": ["The plasma frequency is 4.90 eV in the ab plane and 2.09 along c, with a root mean square of 4.18. On their own k-mesh, these sums have 0.28 states per eV and atom at the Fermi level.", "The resistivity times λ is 14.2 × 10⁻¹⁶ Ω m² in the ab plane and 70.3 along c, with a harmonic mean of 19.4."]}, "run_times": {"this_property": ["r²SCAN single point with band energies (8 atoms, 392 k-points, bands at 66 k-points): 30 s on 4 vCPUs (Intel Xeon).", "r²SCAN single point with band energies, 4 runs (8 atoms, 392 k-points): from 8 s (bands at 438 k-points) to 24 s (bands at 320 k-points) on 16 vCPUs, summing to 67 s.", "BoltzTraP2, band interpolation and Boltzmann transport, 3 runs (8 atoms, 5 bands): from 5 s (169 irreducible k-points) to 6 s (438 irreducible k-points) on 4 vCPUs (Intel Xeon), summing to 17 s.", "Together these used 21 vCPU-minutes."]}}